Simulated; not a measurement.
{"molecule": "Si(NMe2)3(OMe)", "what": "The cross section and rate for the ionisation of tris(dimethylamino)(methoxy)silane by electrons, with its polarisability, in the gas", "formula": "C7H21N3OSi", "ligands": {"NMe2": "dimethylamido", "OMe": "methoxo"}, "about": "Each species is calculated as one molecule in vacuum, in its lowest form found. Molecules are chosen to fill series, and some have never been made.", "series": ["The ions of Si(OMe)X3, in the gas", "The ions of Si(NMe2)3X, in the gas", "The ions of Si(NMe2)ₙ(OMe), in the gas", "The ions of Si(NMe2)₄₋ₙ(OMe)ₙ, in the gas"], "method": {"structure": "The lowest form found of the neutral, a singlet, from starts that the learned potential OrbMol-v2 proposed. It was relaxed in ωB97X-D3(BJ), in PySCF.", "cross_section": "The binary-encounter-Bethe (BEB) model of Kim and Rudd (Phys. Rev. A 50, 3954), a formula with no fitted constant, on the binding and kinetic energies of Hartree–Fock orbitals from PySCF 2.15.1. Those are in def2-TZVP. The level with the largest share (97%) of the orbital that ωB97X-D3(BJ)'s ion lacks is moved to ωB97M-V's vertical ionisation energy, as is any that lies above that, and the others keep Hartree–Fock's energies, which are often too deep. The rates depend strongly on those levels, so they're rougher than the peak. It's the total over all the ions that a collision gives, but leaves out excitation followed by autoionisation. Orbitals of like energies are listed together. Atoms beyond Ne have that basis uncontracted, and SBKJC core potentials, after Huo and Kim (Chem. Phys. Lett. 319, 576). Ionisation from those cores is left out.", "on_G₀W₀'s_levels": "The same sum, on ωB97X-D3(BJ)'s orbitals in that basis, with their binding energies from PySCF's G₀W₀ (density-fitted, by analytic continuation), and with no level moved. Each estimates a band of the photoelectron spectrum, without spin–orbit coupling, though beyond about 20 eV a real band often breaks up into satellites. Levels that DFT puts deeper than 40 eV only keep DFT's energies, and are marked so. A level's make-up is Löwdin's, in the free atoms' orbitals.", "dipole_and_polarisability": "ωB97M-V without its VV10 term, in PySCF, with all electrons in x2c-TZVPPall and diffuse functions. The polarisability is the electronic part alone, from the dipole in small static fields."}, "checks_against_measurements": ["On 13 measured peak cross sections of main-group molecules (etchants, CO2 and halides of Si, Ga, Ge and Sn), BEB on Hartree–Fock's levels is off by a mean of 1.54 Å² (20.6%), and it misses the limits that were set beforehand (20% in values, 50% in their differences, and 85% of those with the right sign). Its mean signed error is -9.8%, and its largest is 3.71 Å². Its differences between related molecules are 38% off, and 10 of the 11 that are clearly not zero have the right sign. On those 13, BEB on G₀W₀'s levels is off by 22.7%, and misses the limits too. On 7 more (alcohols, oxides of nitrogen and C2H2), which are too few to judge, the two are off by 12.5% and 20.6%, or 16.1% and 19.5% with a rough value for SiMe4.", "The rates, and the cross sections away from the peak, aren't checked.", "On 240 measured photoelectron bands up to 20 eV, of 50 small closed-shell molecules with no metal (matched in order), G₀W₀ is off by a mean of 0.24 eV (1.6%) and at most 1.0 eV, which passes the limit of 3% that was set beforehand. On 58 measured first bands of closed shells, many with heavy atoms, G₀W₀ is off by a mean of 0.15 eV (1.3%) and at most 0.5 eV, which passes the limit of 3% that was set beforehand. Radicals' aren't checked.", "On 16 measured polarisabilities (of hydrides, halides, three metallocenes and OsO4), ωB97M-V is off by a mean of 0.31 Å³ (3.6%), which passes the limit of 6% that was set beforehand, as do its trends. It had no case like this one, so this counts as unchecked."], "vertical_ionisation_energy_eV": {"ωB97M-V": 7.93, "PBE0-D3(BJ)": 7.45, "r²SCAN-D4": 7.12, "B2GP-PLYP-D3(BJ)": 7.96}, "Hartree–Fock_orbitals_[binding_eV,kinetic_eV,electrons]": [[9.2, 43.5, 2, "moved to the ionisation energy"], [9.7, 41.5, 4], [12.0, 51.5, 2], [12.6, 47.8, 2], [13.2, 37.1, 4], [13.7, 33.4, 6], [14.4, 31.5, 2], [14.5, 27.5, 6], [15.7, 40.7, 2], [16.0, 34.3, 4], [16.3, 31.4, 6], [16.8, 30.8, 4], [17.7, 30.2, 4], [17.7, 33.8, 2], [19.1, 35.3, 2], [22.6, 38.8, 4], [23.6, 35.9, 2], [25.0, 39.6, 2], [25.7, 36.8, 6], [32.1, 47.3, 4], [32.7, 45.2, 2], [36.4, 67.7, 2], [306.0, 436.0, 14], [422.4, 601.8, 6], [558.7, 794.3, 2]], "BEB_cross_section_Å²": {"8 eV": 0.0121, "10 eV": 0.465, "12 eV": 1.32, "15 eV": 3.35, "20 eV": 9.29, "30 eV": 18.9, "50 eV": 27.5, "70 eV": 29.6, "100 eV": 29.2, "200 eV": 23.5, "500 eV": 13.9, "1000 eV": 8.43}, "its_peak": {"eV": 78, "Å²": 29.7}, "BEB_rate_coefficient_for_Maxwellian_electrons_m³_per_s": {"kT = 2 eV": {"value": 7.7e-16, "with_the_methods'_highest_and_lowest_ionisation_energies": [7.6e-16, 1.1e-15]}, "kT = 3 eV": {"value": 5.5e-15, "with_the_methods'_highest_and_lowest_ionisation_energies": [5.5e-15, 6.5e-15]}, "kT = 5 eV": {"value": 3.5e-14, "with_the_methods'_highest_and_lowest_ionisation_energies": [3.5e-14, 3.8e-14]}, "kT = 10 eV": {"value": 1.9e-13, "with_the_methods'_highest_and_lowest_ionisation_energies": [1.9e-13, 2e-13]}}, "on_G₀W₀'s_levels": {"G₀W₀_levels_[binding_eV,kinetic_eV,electrons,make-up]": [[8.2, 44.9, 2, "72% N 2p"], [8.6, 43.6, 2, "67% N 2p"], [8.8, 41.8, 2, "69% N 2p"], [10.6, 54.4, 2, "65% O 2p"], [11.4, 51.2, 2, "52% O 2p"], [12.2, 38.2, 4, "33% N 2p, 32% C 2p"], [12.9, 33.7, 6, "53% C 2p, 34% H 1s"], [13.4, 32.5, 2, "43% C 2p, 29% H 1s"], [13.7, 28.2, 6, "59% C 2p, 37% H 1s"], [14.6, 41.7, 2, "42% C 2p, 23% O 2p"], [14.8, 34.3, 4, "50% C 2p, 22% H 1s"], [15.1, 31.6, 6, "50% C 2p, 23% H 1s"], [15.5, 30.9, 4, "48% C 2p, 22% H 1s"], [16.2, 33.6, 2, "38% C 2p"], [16.3, 29.9, 4, "40% C 2p, 24% N 2p"], [17.4, 35.4, 2, "31% C 2p, 22% N 2p"], [20.1, 40.1, 4, "31% H 1s, 24% C 2s"], [20.9, 37.2, 2, "27% H 1s, 26% C 2s"], [22.5, 39.3, 4, "42% C 2s, 30% H 1s"], [22.8, 37.7, 4, "46% C 2s, 31% H 1s"], [27.5, 47.4, 6, "44% N 2s, 24% C 2s"], [30.8, 67.2, 2, "63% O 2s"], [280.0, 435.5, 14, "99% C 1s", "DFT's"], [391.3, 601.3, 6, "100% N 1s", "DFT's"], [522.3, 793.8, 2, "100% O 1s", "DFT's"]], "BEB_cross_section_Å²": {"10 eV": 0.734, "12 eV": 1.85, "15 eV": 4.76, "20 eV": 12.1, "30 eV": 23.0, "50 eV": 32.0, "70 eV": 33.9, "100 eV": 33.0, "200 eV": 26.2, "500 eV": 15.4, "1000 eV": 9.32}, "its_peak": {"eV": 74, "Å²": 34.0}, "BEB_rate_coefficient_for_Maxwellian_electrons_m³_per_s": {"kT = 2 eV": 1.1e-15, "kT = 3 eV": 7.5e-15, "kT = 5 eV": 4.5e-14, "kT = 10 eV": 2.3e-13}, "agreement": "Its first level, at 8.17 eV, is 3% above ωB97M-V's vertical ionisation energy. Its peak is 14% above that on Hartree–Fock's levels, and its rate at kT = 3 eV is 36% above theirs."}, "in_ωB97M-V": {"dipole_moment_D": 0.99, "mean_polarisability_Å³": 20.9}, "atoms_in_ωB97X-D3(BJ)_Å": "Si 0.000 0.000 0.000; C 2.357 1.468 0.031; N 1.112 1.115 0.681; C 1.027 1.578 2.051; H 2.360 1.110 -1.008; H 2.501 2.565 0.013; H 3.234 1.028 0.545; H 1.856 1.183 2.672; H 0.080 1.256 2.507; H 1.073 2.683 2.108; C -2.687 -0.379 0.413; N -1.557 0.528 0.485; C -1.944 1.918 0.599; H -2.337 -1.417 0.328; H -3.334 -0.164 -0.460; H -3.315 -0.302 1.320; H -2.481 2.110 1.548; H -1.058 2.567 0.570; H -2.618 2.226 -0.226; C -0.208 0.952 -2.553; N 0.211 -0.133 -1.691; C 1.066 -1.105 -2.337; H -0.742 0.569 -3.443; H 0.648 1.558 -2.914; H -0.894 1.626 -2.018; H 1.327 -1.906 -1.633; H 0.554 -1.565 -3.203; H 2.006 -0.651 -2.714; C 0.320 -1.843 1.903; O 0.196 -1.554 0.527; H 1.222 -1.373 2.336; H 0.403 -2.934 2.030; H -0.559 -1.492 2.473", "run_times": ["ωB97X-D3(BJ) relaxations of a neutral species, with its vibrations, and its single points in four functionals and with spin–orbit coupling, and its ions at that structure, its Hartree–Fock orbitals and its dipole in small fields, in PySCF (33 atoms): 2,055 s on 16 vCPUs (AMD EPYC).", "ωB97X-D3(BJ) single points of a neutral and its cation, with the neutral's Hartree–Fock orbitals and G0W0 levels, in PySCF (33 atoms): 543 s on 16 vCPUs (AMD EPYC)."]}